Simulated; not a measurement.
{"film": "amorphous In₂O₃", "defect": "one added H", "method": "Plane-wave PAW DFT in VASP 6.6.1, with the potentials In_d, Ga_d_GW, Zn, O and H, at 450 eV, in a periodic amorphous cell of about 72 metal atoms, made self-consistent at the one k-point (¼, ¼, ¼). Each run begins with a rough one in PBEsol, which in a charged cell gives a BRMIX warning, as it starts from neutral atoms. Every run is a single point at a structure that r²SCAN relaxed in our DFT code, in a cell that a learned potential had quenched. A defect's structure is a minimum from a search about one site. It needn't be the lowest there, nor its charge the stable one. The cell has one defect for about 100 O, and a uniform background cancels any charge. Its O are matched to the perfect film's by the least movement, which also names any vacant site, and a distance from the defect is from the nearest of that site and its H. r²SCAN and LAK are meta-GGAs, and HSE06 is a screened hybrid. A shift is a core electron's binding energy, as XPS sees it, less its element's mean in the perfect cell. An initial-state shift has no hole, and is that of the depth of r²SCAN's 1s level, for the metals too. A shift with the hole comes from the cost in total energy of taking an electron from one atom's O 1s, In 3d, Ga 2p or Zn 2p shell and out of the cell, while the valence electrons relax, without spin, and the atoms and the other core electrons are held. That cost less the 1s level's depth is set against its mean over eight O, or two atoms of that metal, drawn at random from the perfect cell, and the difference is added to the initial-state shift. A defect's cell is aligned with the perfect one on the levels of the half of the atoms that lie furthest from the defect. The atoms described are any hydroxyl's O, the nearest metal to any H on metal and, where electrons are trapped, the nearby metal or pair of metals whose spheres gain most s electrons in r²SCAN. Beside an H, those must also match the metals that hold the electrons in our DFT code. If that leaves no O or no metal, the most changed one is added, which is that within 4 Å whose 1s level the defect moves most, up or down. In, Ga and Zn count as bonded to O within 2.65, 2.35 and 2.5 Å, and to H within 2.45, 2.2 and 2.25, and H to O within 1.3.", "film's_making": "The film is modelled by 7 cubic, periodic and stoichiometric cells of 180 atoms, with no surface and no hydrogen of their own. A learned potential cooled each from a melt, at 30 K/ps from 1,900 to 700 K, at no pressure. Most compositions were cooled more slowly, but those like this one then tend to crystallise. 5 more of this film's cells were dropped for beginning to crystallise. r²SCAN relaxed the cells to zero pressure, though a cube keeps a shear stress of about 1 GPa, and aged them: it put a vacancy (neutral, and +2) or a proton at each O, or a hydride beside each metal atom, relaxed, undid that and relaxed again, and kept any form that was over 0.04 eV lower with no O–O or metal–metal bond. A wider search can still find lower ones. A sputtered or ALD film isn't made so, and its structure may differ.", "known_errors": "An initial-state shift can have the wrong sign beside a defect: in our first 450 or so defects, r²SCAN's hole added 0.4 to 1.0 eV at a hydroxyl, and took 0.3 to 1.0 eV from a metal with trapped electrons, 0.2 ± 0.1 from a hydride's metal and 0.1 ± 0.2 from an O beside a vacancy. Beside a charged defect that was alone, with no free carriers, the shifts would be roughly 0.2 eV higher for each positive charge and lower for each negative one, which can be 100% of them, and that isn't added. The few drawn atoms leave the zero of the shifts with a hole unsure by about 0.04 eV, or 8% of a shift of 0.5 eV. In five defects' cells, a cutoff of 600 eV or four k-points moved r²SCAN's shifts by at most 0.01 eV, or 2% of their mean size. Between gases, such shifts were within about 5% of those of PySCF with all electrons, though each metal had only two or three gases. No larger cell was tried, and no second code has repeated a film.", "lab_check": "Against hydroxyls' measured O 1s shifts in eight crystalline hydroxides and oxyhydroxides, r²SCAN's were 14% (0.16 eV) off on average, mostly too small, which passes our bar of 25%. LAK's and HSE06's were 12% off. In amorphous InGaZnO₄, ZnGa₂O₄ and ZnAl₂O₄, seven separations of O 1s from a metal's line, less the same in that metal's own oxide, were 92% (0.23 eV) off in r²SCAN, which misses that bar, though the sources themselves scatter by 0.1 to 0.3 eV. The shifts of metal–metal bonds in GaSe and InSe had the right sign and were 33% too small, but are too few for a test. No shift at a vacancy or a hydride was checked.", "series": "XPS shifts: added H atoms in amorphous In₂O₃", "cell": {"name": "cell 3, site 153", "atoms_with_no_defect": "In72 O108", "side_Å": 13.46, "film's_density_g/cm³": 6.77}, "charge": "−1", "hydrogen_is": "H on metal", "atoms_within_4_Å_of_the_defect_or_described_below,_by_their_numbers_in_this_cell,_xyz_in_Å": "H 180: 0.00 0.00 0.00; In 26: 0.78 -1.18 1.04; In 32: -1.48 1.69 -0.23; O 172: 0.36 0.64 -2.21; O 90: 0.49 2.36 0.46; In 56: -0.55 -1.18 -2.14; In 35: 1.93 1.40 -0.88; O 143: -2.31 -0.18 -1.13; O 170: -1.22 -2.11 1.12; O 156: 2.67 0.08 0.66; O 168: -2.07 0.82 1.67; O 94: 0.44 -2.56 -1.00; O 153: 0.72 -0.15 2.94; In 37: -2.98 -0.90 0.82; In 65: 1.21 1.86 2.57; O 113: 1.92 -2.87 1.47; O 149: -1.69 2.69 -2.02", "about_this_form": ["This form came from a search for H on metal, which usually isn't the lowest at this charge: in r²SCAN a hydroxyl beside a metal–metal bond is often lower."], "atoms": [{"line": "O 1s of atom 172", "is": "the most changed O within 4 Å", "neighbours_(and_how_many_O_each_metal_has)": "In at 2.04 Å (5 O), In at 2.09 Å (6 O), In at 2.20 Å (6 O)", "from_the_defect_Å": 2.33, "in_the_perfect_film": "In at 2.12 Å (6 O), In at 2.16 Å (6 O), In at 2.19 Å (5 O), In at 2.19 Å (6 O)", "moved_from_there_Å": 1.51, "initial-state_shift_in_r²SCAN_eV": -0.53, "of_which_the_change_from_the_perfect_film_eV": -0.6, "shift_with_the_hole_eV": {"r²SCAN": -0.56, "LAK": -0.59, "HSE06": -0.58}}, {"line": "In 3d of atom 26", "is": "the nearest metal to an H on metal", "neighbours": "O at 2.09, 2.15, 2.21, 2.30 and 2.49 Å; H at 1.75 Å; nearest metal In at 3.12 Å", "from_the_defect_Å": 1.75, "in_the_perfect_film": "O at 2.11, 2.16, 2.17, 2.22, 2.30 and 2.31 Å; nearest metal In at 3.08 Å", "moved_from_there_Å": 0.24, "initial-state_shift_in_r²SCAN_eV": -0.09, "of_which_the_change_from_the_perfect_film_eV": -0.11, "shift_with_the_hole_eV": {"r²SCAN": -0.24, "LAK": -0.27, "HSE06": -0.28}}], "other_atoms_within_4_Å": {"columns": "the atom (and its neighbours), its distance from the defect in Å, its initial-state shift in r²SCAN, and the change in that from the perfect film, in eV", "rows": ["In 32 (5 O and 1 H, was 5 O) 2.26 0.17 0.35", "O 90 (In4) 2.45 0.10 0.20", "In 56 (5 O, was 6 O) 2.50 -0.06 0.09", "In 35 (6 O) 2.54 -0.35 0.24", "O 143 (In4) 2.58 0.09 0.35", "O 170 (In4) 2.68 0.08 0.22", "O 156 (In4) 2.75 -0.56 0.17", "O 168 (In4) 2.78 0.06 -0.08", "O 94 (In4) 2.78 -0.06 -0.17", "O 153 (In4) 3.03 0.13 -0.07", "In 37 (5 O, was 6 O) 3.22 0.41 0.34", "In 65 (6 O) 3.39 0.41 0.09", "O 113 (In3) 3.75 -0.12 0.10", "O 149 (In3) 3.77 -0.25 -0.06"]}, "initial-state_shifts_in_r²SCAN_of_the_cell's_108_O": {"mean_change_from_the_perfect_film_of_the_10_within_4_Å_eV": 0.01, "greatest_eV": {"here": 0.82, "at_the_same_sites_in_the_perfect_film": 0.77}, "number_over_+0.8_eV": {"here": 1, "at_the_same_sites_in_the_perfect_film": 0}}, "rough_addition_to_the_shifts_beside_the_defect_if_it_were_alone,_with_no_background_or_free_carriers,_as_a_point_charge_in_the_film's_calculated_static_permittivity_eV": -0.16, "mean_seconds_for_one_hole_on_16_vCPUs,_with_the_last_two_starting_from_r²SCAN's_orbitals": {"the start in PBEsol": 168, "r²SCAN": 288, "LAK": 386, "HSE06": 1598}, "run_times": ["r²SCAN ground state, with core levels and field gradients, in VASP, 2 runs (180 to 181 atoms): 458 to 461 s each on 16 vCPUs (AMD EPYC, Intel Xeon).", "single points with a core hole in r²SCAN, then LAK, then HSE06, in VASP, 2 runs (181 atoms): 1,977 to 2,904 s each on 16 vCPUs (AMD EPYC).", "LAK ground state, with core levels and field gradients, in VASP (181 atoms): 648 s on 16 vCPUs (Intel Xeon).", "HSE06 ground state, with core levels and field gradients, in VASP (181 atoms): 2,747 s on 16 vCPUs (AMD EPYC)."]}